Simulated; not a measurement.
{"material": "amorphous SiO₂/largely crystalline HfO₂ with an oxide layer of 75% In and 25% Ca", "family": "dipole layers between amorphous silica and largely crystalline hafnia", "design": {"dopant": "Ca", "codopant": "In", "share": 75}, "added_cations_1e14_per_cm2": {"Ca": 1.81, "In": 5.44}, "method": "Learned potentials made this structure. NEP89 quenched the two films, and PET-MAD relaxed them, and then, with every mass set to 25 u, melted the middle of the stack at 5000 K, held it at 3200 K for 4.5 ps, cooled it to 1400 K in 9 ps and then to 100 K, and relaxed it. r²SCAN at 500 eV (PAW, Γ point, dipole correction) then relaxed it for up to 12 steps, towards 0.12 eV/Å. Atoms tagged 0 stayed where the potentials put them, and those tagged 2 moved as one body. The undoped stacks' and crystalline oxides' values were calculated beforehand in the DFT code, with the same PAW files. A threshold shift is the vacuum step of a blank, which is the same stack with a layer of HfO₂, less this stack's.", "check_against_measurements": "This method missed its check: for six elements, differences between mean shifts were 0.32 V off, where 0.25 was allowed and predicting no change gives 0.44. That supports a large change's direction, and not its size. The other quantities are unchecked. No measured shift was compared for Ca. No measured shift was compared for In.", "limits": "There is no silicon channel, gate metal or fixed charge, and the layer was put at the interface by hand. The potentials have no explicit long-range electrostatics. PET-MAD's energies favour large dipoles more than r²SCAN's do, so it probably exaggerates differences between layers. The slab's free faces can set its gap. The melt's height is fixed by an assumed volume for each oxide, which the added thickness mostly repeats.", "note": "This is one small glass. Its step scatters from glass to glass by 0.6 to 1.2 V, depending on the layer, so only the mean of many is a prediction. A state's shares are as the DFT code divides it among the atoms, and another division would give other shares.", "zero_of_the_shifts": "The blank only adds HfO₂ to HfO₂, which should shift nothing, yet its vacuum step lies 0.26 ± 0.05 V from that of the stack with no layer, for an unknown cause. So the zero of these shifts is unsure by about that much, and those from the blank were mostly more negative than the measured ones.", "threshold_shift_of_all_cells_V": {"mean": -0.485, "standard_error": 0.079, "cells": 127, "mean_from_the_stack_with_no_layer": -0.219}, "r2SCAN": {"vacuum_step_hafnia_less_silica_eV": -2.357, "slab_gap_eV": 2.744, "highest_filled_state_shares": {"O": 0.95, "Si": 0.04, "Hf": 0.0, "In": 0.0, "Ca": 0.02}, "lowest_empty_state_shares": {"O": 0.56, "Si": 0.03, "Hf": 0.08, "In": 0.32, "Ca": 0.01}, "threshold_shift_V": 1.068, "largest_force_left_eV_per_angstrom": 0.051, "dopants": {"Ca": {"effective_coordination_number": 4.27, "oxygen_bond_angstrom": 2.341, "share_of_its_oxygens_on_Si": 0.8, "share_of_its_oxygens_on_Hf": 0.2}, "In": {"effective_coordination_number": 4.52, "oxygen_bond_angstrom": 2.111, "share_of_its_oxygens_on_Si": 0.61, "share_of_its_oxygens_on_Hf": 0.43}}, "Si_O_Si_bridges": 40, "oxygens_on_one_Si": 16, "O_O_bonds": 0}, "structure_from_the_learned_potentials": {"cell_angstrom": [10.5, 10.5, 29.0], "elements": "O O O Si O Si Si Si Si O O O Si O O Si O O Si O Si O O Si O Si O Si O Si O O O O O Si O O Si O Si O O O O O O Si O O O O O O O Si O Si Si Si Si O Si O O O O O Si O O O O Hf O Hf Hf O O O O O O O O O Hf Hf O O O Hf O Hf O O O O Hf O Hf O O O Hf O Hf Hf O O O O Hf Hf Hf O Hf Hf O Hf O O O Hf Hf Hf O O O Hf O Hf O O O O O O O O Hf O O O In Ca In In O O O Ca In In In O O O O O O O O", "tags": "1010011110010111110000110000100011111101010100100001000111101011010101002212212212222111212111222221221121112122122111121111221212211121211112221111111111111111111", "positions_angstrom": [[2.56, 5.087, 10.461], [8.64, 5.703, 7.608], [2.194, 9.796, 9.257], [5.654, 4.928, 6.798], [6.681, 10.021, 8.908], [5.33, 0.368, 8.738], [0.167, 0.594, 13.355], [0.638, 5.027, 13.275], [1.534, 4.759, 9.294], [6.353, 4.644, 8.245], [8.553, 8.902, 7.49], [6.391, 2.103, 14.949], [1.719, 0.686, 8.589], [9.24, 2.208, 10.968], [8.68, 8.203, 12.63], [10.002, 0.831, 10.515], [4.673, 0.876, 10.091], [10.216, 0.045, 11.932], [2.967, 1.622, 6.02], [2.766, 3.223, 5.709], [8.082, 9.222, 8.987], [2.188, 3.916, 8.078], [7.939, 7.974, 10.041], [2.273, 2.36, 14.062], [8.873, 7.211, 5.461], [7.969, 4.474, 8.455], [9.904, 9.843, 5.449], [2.728, 4.519, 6.663], [10.078, 4.569, 12.108], [0.227, 0.651, 5.99], [0.451, 7.987, 6.831], [4.494, 1.259, 5.527], [4.744, 0.473, 16.253], [9.166, 10.295, 9.624], [8.346, 4.476, 10.021], [3.397, 8.761, 8.87], [0.96, 1.295, 9.914], [6.217, 8.856, 11.888], [8.563, 2.838, 6.067], [1.751, 1.078, 13.139], [8.208, 5.837, 6.037], [4.493, 5.773, 12.995], [2.876, 1.287, 7.614], [6.56, 4.866, 14.304], [8.455, 3.114, 7.681], [5.592, 3.574, 5.933], [1.711, 6.254, 13.004], [9.53, 8.482, 6.277], [0.432, 0.506, 7.606], [6.58, 5.996, 5.99], [1.726, 0.815, 5.328], [3.966, 8.114, 10.221], [4.114, 5.325, 6.924], [0.811, 6.047, 8.617], [7.326, 1.817, 5.652], [7.498, 7.848, 11.6], [5.268, 10.305, 13.788], [5.949, 0.548, 15.144], [5.295, 8.766, 13.223], [1.43, 6.865, 7.365], [6.071, 6.063, 13.349], [1.761, 5.754, 6.214], [9.614, 3.779, 10.766], [0.341, 3.814, 9.767], [8.563, 4.352, 5.382], [1.517, 3.725, 13.717], [5.712, 1.647, 7.766], [4.439, 9.66, 8.026], [5.797, 2.002, 6.195], [7.297, 10.204, 15.389], [2.737, 7.598, 7.995], [9.898, 2.016, 5.686], [8.163, 3.052, 21.859], [9.637, 10.051, 23.243], [2.021, 2.844, 18.09], [9.639, 3.051, 23.243], [1.8, 8.301, 22.14], [6.714, 8.309, 19.995], [0.433, 4.799, 23.611], [2.913, 6.551, 21.856], [3.832, 2.48, 13.714], [5.634, 6.553, 21.662], [8.492, 1.302, 23.672], [3.24, 4.801, 23.67], [8.161, 6.554, 21.859], [0.975, 5.191, 17.624], [5.581, 3.032, 19.496], [2.579, 8.369, 17.724], [0.432, 8.302, 23.614], [9.213, 1.797, 16.804], [5.633, 10.051, 21.662], [5.545, 10.071, 19.597], [3.503, 5.12, 15.739], [0.51, 6.389, 19.34], [0.386, 3.05, 21.655], [5.681, 1.301, 23.619], [2.915, 3.051, 21.855], [8.492, 8.303, 23.672], [4.387, 3.05, 23.246], [1.654, 1.268, 20.102], [7.05, 1.302, 22.147], [3.239, 1.302, 23.669], [10.174, 5.438, 14.485], [0.742, 7.629, 17.591], [7.052, 4.802, 22.145], [4.42, 1.274, 19.105], [5.15, 6.601, 19.481], [0.487, 10.221, 19.544], [0.384, 10.05, 21.656], [6.676, 4.846, 20.074], [0.384, 6.552, 21.657], [8.493, 4.804, 23.671], [7.883, 8.281, 18.068], [7.048, 8.303, 22.149], [1.802, 4.8, 22.14], [9.743, 1.516, 19.529], [2.963, 4.665, 17.675], [3.372, 1.435, 17.342], [1.689, 4.816, 20.06], [4.384, 10.051, 23.246], [1.38, 8.344, 19.923], [6.838, 1.279, 20.065], [8.601, 4.879, 16.663], [8.019, 4.996, 18.499], [1.801, 1.302, 22.139], [9.637, 6.552, 23.243], [9.058, 6.853, 18.919], [5.681, 4.801, 23.616], [4.367, 4.622, 19.261], [4.384, 6.55, 23.246], [5.636, 3.05, 21.661], [8.174, 1.169, 18.361], [8.695, 7.853, 16.254], [4.245, 8.687, 19.05], [3.239, 8.301, 23.668], [3.292, 6.57, 18.388], [0.432, 1.302, 23.611], [9.302, 9.751, 18.505], [6.002, 7.573, 14.145], [9.665, 4.478, 19.482], [0.629, 3.079, 19.554], [2.912, 10.052, 21.856], [8.161, 10.052, 21.859], [5.68, 8.301, 23.621], [10.14, 6.262, 16.326], [3.823, 0.63, 11.975], [3.186, 6.779, 14.482], [4.973, 3.676, 15.03], [6.52, 6.591, 18.044], [6.932, 6.343, 11.998], [2.082, 1.815, 15.61], [8.453, 3.332, 15.021], [0.289, 0.787, 16.104], [3.266, 6.682, 11.44], [8.556, 8.892, 14.493], [4.409, 3.137, 17.087], [1.696, 10.415, 17.711], [9.964, 1.804, 14.128], [3.746, 8.358, 12.971], [0.036, 9.873, 14.508], [3.054, 8.201, 15.902], [7.149, 3.041, 18.226], [6.822, 10.088, 18.051]]}, "structure_after_r2SCAN": {"cell_angstrom": [10.5, 10.5, 29.0], "elements": "O O O Si O Si Si Si Si O O O Si O O Si O O Si O Si O O Si O Si O Si O Si O O O O O Si O O Si O Si O O O O O O Si O O O O O O O Si O Si Si Si Si O Si O O O O O Si O O O O Hf O Hf Hf O O O O O O O O O Hf Hf O O O Hf O Hf O O O O Hf O Hf O O O Hf O Hf Hf O O O O Hf Hf Hf O Hf Hf O Hf O O O Hf Hf Hf O O O Hf O Hf O O O O O O O O Hf O O O In Ca In In O O O Ca In In In O O O O O O O O", "tags": "1010011110010111110000110000100011111101010100100001000111101011010101002212212212222111212111222221221121112122122111121111221212211121211112221111111111111111111", "positions_angstrom": [[2.507, 5.044, 10.484], [8.64, 5.703, 7.608], [2.208, 9.797, 9.253], [5.654, 4.928, 6.798], [6.681, 10.021, 8.908], [5.33, 0.362, 8.717], [0.166, 0.573, 13.339], [0.646, 5.0, 13.227], [1.51, 4.744, 9.283], [6.353, 4.644, 8.245], [8.553, 8.902, 7.49], [6.392, 2.048, 14.923], [1.719, 0.686, 8.589], [9.232, 2.197, 10.967], [8.709, 8.133, 12.615], [9.997, 0.825, 10.508], [4.659, 0.859, 10.064], [10.195, 0.03, 11.925], [2.967, 1.622, 6.02], [2.766, 3.223, 5.709], [8.082, 9.222, 8.987], [2.188, 3.916, 8.078], [7.951, 7.964, 10.027], [2.281, 2.339, 14.016], [8.873, 7.211, 5.461], [7.969, 4.474, 8.455], [9.904, 9.843, 5.449], [2.728, 4.519, 6.663], [10.063, 4.56, 12.081], [0.227, 0.651, 5.99], [0.451, 7.987, 6.831], [4.494, 1.259, 5.527], [4.732, 0.442, 16.236], [9.161, 10.294, 9.621], [8.322, 4.468, 10.026], [3.409, 8.765, 8.852], [0.964, 1.284, 9.925], [6.258, 8.843, 11.897], [8.563, 2.838, 6.067], [1.754, 1.036, 13.128], [8.208, 5.837, 6.037], [4.484, 5.725, 12.927], [2.876, 1.287, 7.614], [6.554, 4.824, 14.243], [8.455, 3.114, 7.681], [5.592, 3.574, 5.933], [1.689, 6.25, 12.965], [9.53, 8.482, 6.277], [0.432, 0.506, 7.606], [6.58, 5.996, 5.99], [1.726, 0.815, 5.328], [3.996, 8.11, 10.196], [4.114, 5.325, 6.924], [0.811, 6.047, 8.617], [7.326, 1.817, 5.652], [7.517, 7.818, 11.582], [5.236, 10.267, 13.769], [5.932, 0.499, 15.116], [5.288, 8.734, 13.193], [1.43, 6.865, 7.365], [6.054, 6.02, 13.292], [1.761, 5.754, 6.214], [9.599, 3.765, 10.742], [0.305, 3.794, 9.72], [8.563, 4.352, 5.382], [1.543, 3.695, 13.616], [5.712, 1.647, 7.766], [4.446, 9.656, 7.997], [5.797, 2.002, 6.195], [7.258, 10.114, 15.366], [2.737, 7.598, 7.995], [9.898, 2.016, 5.686], [8.146, 3.081, 21.826], [9.62, 10.08, 23.211], [2.05, 2.863, 18.069], [9.621, 3.08, 23.211], [1.782, 8.33, 22.108], [6.711, 8.329, 19.963], [0.416, 4.828, 23.579], [2.895, 6.58, 21.823], [3.84, 2.437, 13.663], [5.616, 6.582, 21.629], [8.474, 1.331, 23.64], [3.223, 4.83, 23.637], [8.144, 6.583, 21.827], [0.98, 5.19, 17.61], [5.584, 3.049, 19.458], [2.598, 8.373, 17.661], [0.415, 8.331, 23.582], [9.2, 1.794, 16.763], [5.615, 10.08, 21.63], [5.548, 10.085, 19.558], [3.506, 5.1, 15.678], [0.502, 6.417, 19.314], [0.369, 3.079, 21.623], [5.664, 1.33, 23.586], [2.898, 3.08, 21.823], [8.475, 8.332, 23.64], [4.369, 3.079, 23.213], [1.657, 1.293, 20.07], [7.033, 1.332, 22.115], [3.222, 1.331, 23.636], [10.206, 5.354, 14.478], [0.759, 7.628, 17.566], [7.034, 4.831, 22.113], [4.433, 1.291, 19.074], [5.161, 6.614, 19.433], [0.501, 10.244, 19.51], [0.366, 10.079, 21.624], [6.67, 4.879, 20.036], [0.367, 6.581, 21.624], [8.476, 4.833, 23.639], [7.892, 8.3, 18.02], [7.031, 8.332, 22.116], [1.785, 4.829, 22.108], [9.763, 1.542, 19.477], [2.973, 4.684, 17.616], [3.381, 1.442, 17.314], [1.689, 4.843, 20.034], [4.366, 10.08, 23.214], [1.38, 8.367, 19.901], [6.846, 1.295, 20.035], [8.614, 4.875, 16.635], [8.026, 5.017, 18.463], [1.783, 1.331, 22.107], [9.62, 6.581, 23.211], [9.054, 6.875, 18.893], [5.664, 4.83, 23.584], [4.38, 4.63, 19.2], [4.367, 6.579, 23.214], [5.619, 3.08, 21.629], [8.182, 1.182, 18.336], [8.723, 7.843, 16.235], [4.251, 8.712, 18.989], [3.222, 8.33, 23.635], [3.312, 6.58, 18.332], [0.415, 1.331, 23.579], [9.301, 9.765, 18.503], [5.966, 7.516, 14.108], [9.667, 4.503, 19.45], [0.64, 3.114, 19.515], [2.894, 10.081, 21.824], [8.143, 10.081, 21.827], [5.663, 8.33, 23.588], [10.163, 6.245, 16.29], [3.806, 0.617, 11.933], [3.182, 6.752, 14.417], [4.975, 3.627, 14.974], [6.526, 6.616, 18.0], [6.929, 6.32, 11.958], [2.084, 1.846, 15.579], [8.458, 3.34, 14.962], [0.295, 0.802, 16.072], [3.265, 6.66, 11.375], [8.567, 8.864, 14.458], [4.419, 3.131, 17.039], [1.704, 10.423, 17.676], [9.975, 1.793, 14.109], [3.745, 8.325, 12.916], [0.028, 9.864, 14.496], [3.05, 8.169, 15.842], [7.158, 3.056, 18.21], [6.827, 10.106, 18.019]]}, "run_times": ["melt and quench of 2 cells with the learned potential PET-MAD, 64 runs (163 atoms): 2,152 to 5,158 s each on 4 vCPUs (AMD EPYC, Intel Xeon).", "r²SCAN relaxation, 127 runs (163 atoms): 127 to 1,056 s each on 16 vCPUs (AMD EPYC, Intel Xeon).", "HSE06 single point, 4 runs (163 atoms): 449 to 488 s each on 16 vCPUs (AMD EPYC)."]}